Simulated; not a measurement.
{"formula": "CeRhSi3", "space_group": "I4mm", "property": "a calculation that gave no result", "of": {"calculation": "magnetocrystalline anisotropy", "settings": {"functional": "r2SCAN", "self-consistent": false}}, "method": {"name": "magnetocrystalline anisotropy, for the crystal as relaxed in r²SCAN", "program": "dft"}, "notes": ["The remaining notes are on the crystal's structure and ground state.", "r²SCAN leaves the 4f electron of trivalent Ce at the Fermi level, which can make an insulator a metal. A partly filled 4f shell has several states in r²SCAN, and a calculation can end in one that is up to 0.1 eV per atom above the lowest.", "r²SCAN can give a metal moments that are too large, or that the real one lacks, and can choose the wrong order."], "structure": {"cell": {"a": 4.223, "c": 9.807}, "sites": [["Ce", "2a", 0, 0, 0], ["Rh", "2a", 0, 0, 0.3429], ["Si", "2a", 0, 0, 0.5841], ["Si", "4b", 0, 0.5, 0.2346]], "relaxed_in": "r²SCAN", "starting_structure": "a calculated one from the Materials Project"}, "ground_state": {"method": "r²SCAN", "program": "dft", "energy_above_hull_meV_per_atom": 0, "magnetic_order": "antiferromagnetic"}, "notes_on_the_results": {"notes": ["The anisotropy is not settled, since the spins' response to spin–orbit coupling could not be solved."]}, "run_times": {"this_calculation": ["r²SCAN single point with force-theorem magnetic anisotropy, stopped by an error (10 atoms, 240 k-points, spin-polarised): 88 s on 16 vCPUs (AMD EPYC)."]}}